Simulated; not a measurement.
{"formula": "CuTeF6", "space_group": "Cc", "property": "a calculation that gave no result", "of": {"calculation": "magnetocrystalline anisotropy", "settings": {"functional": "r2SCAN", "self-consistent": false}}, "method": {"name": "magnetocrystalline anisotropy, for the crystal as relaxed in r²SCAN+U (U = 3 eV on Cu)", "program": "dft"}, "notes": ["The remaining notes are on the crystal's structure and ground state.", "In our tests on five chlorides and bromides, the gap in r²SCAN with a U was up to 1.5 eV too narrow. We have tested no fluoride, whose gap may be several eV too narrow.", "r²SCAN+U can choose the wrong magnetic order, or give one to a crystal that really has none.", "With a U, an order of the d orbitals can distort a crystal far more than it really does."], "caution": "The crystal's structure or ground state is in some doubt; see the notes after the results.", "structure": {"cell": {"a": 4.811, "b": 9.146, "c": 10.685, "beta": 102.46}, "sites": [["Cu", "4a", 0, 0.055, 0], ["Te", "4a", 0.1581, 0.276, 0.7473], ["F", "4a", 0.0524, 0.2451, 0.3165], ["F", "4a", 0.1515, 0.0783, 0.8473], ["F", "4a", 0.2182, 0.4357, 0.9072], ["F", "4a", 0.2283, 0.1443, 0.617], ["F", "4a", 0.2625, 0.1881, 0.0818], ["F", "4a", 0.2891, 0.4323, 0.6419]], "relaxed_in": "r²SCAN+U (U = 3 eV on Cu)", "starting_structure": "a calculated one from the Alexandria database"}, "ground_state": {"method": "r²SCAN+U", "program": "dft", "energy_above_hull_meV_per_atom": 65, "magnetic_order": "antiferromagnetic"}, "notes_on_the_results": {"notes": ["The anisotropy is not settled, since second variation couldn't be solved, and self-consistent runs alone aren't made for an order of so low a symmetry. The finest k-mesh has 45 points, with a smearing of 0.05 eV.", "The remaining notes are on the crystal's structure and ground state.", "The crystal's relaxation moved far from the starting structure.", "The crystal's relaxation began in space group P-31c with 16 atoms in the primitive cell, and didn't keep that symmetry."]}, "run_times": {"this_calculation": ["r²SCAN single point with force-theorem magnetic anisotropy, stopped by an error (16 atoms, 45 k-points, spin-polarised): 66 s on 16 vCPUs (Intel Xeon).", "r²SCAN single point (16 atoms, 45 k-points, spin-polarised): 36 s on 16 vCPUs (Intel Xeon).", "pymatgen, Ewald sums of magnetic dipoles: 1 s on 4 vCPUs (AMD EPYC).", "Together these used 27 vCPU-minutes."]}}